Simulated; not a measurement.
{"formula": "Mo2(PO4)3", "space_group": "P-1", "property": "magnetic ground state among collinear orders", "method": {"name": "r²SCAN+U (U = 2.7 eV on Mo)", "program": "dft", "known_error": "On oxides and halides with a U in our tests, it told rightly whether a magnet has a net moment or is an antiferromagnet in 158 of 184, missed measured ordered moments by 0.3 μB on average, and gave an order to 10 of 11 that really have none. Its competing phases and elements may have used any of our builds. Put on one zero, their energies agreed within 0.13 meV per atom in nine of ten, but about one magnetic run in fifty ended in another state."}, "notes": ["The moments are spins alone, and a site's is that within a sphere whose radius is about 0.4 of its atom's shortest bond. That holds only a third to three quarters of a 4d or 5d ion's spin.", "A label such as Mo2 counts that element's sites, in the structure's order.", "The gap in r²SCAN+U may be too narrow, but a U on Mo or W can also open a gap in a crystal that is really a metal."], "caution": "Some of these results are doubtful; see the notes after them.", "values": {"magnetic_order": "antiferromagnetic", "kind_of_order_is_decided_in_this_method": true, "net_moment_μB_per_formula_unit": 0.0, "site_moments_μB": {"Mo2": [1.12, -1.12], "Mo1": [0.53, -0.53]}, "list_of_orders": [{"order": "spins opposed in all of the Mo1–Mo2 pairs at 4.77 Å, none of the Mo2–Mo2 pairs at 4.91 Å, all of the Mo1–Mo1 pairs at 4.98 Å, all at 5.10 Å and none of the Mo2–Mo2 pairs at 5.14 Å", "energy_meV_per_magnetic_atom": -1.3}, {"order": "spins opposed in all of the Mo1–Mo2 pairs at 4.77 Å, none of the Mo2–Mo2 pairs at 4.91 Å, all of the Mo1–Mo1 pairs at 4.98 Å, all at 5.10 Å and all of the Mo2–Mo2 pairs at 5.14 Å", "energy_meV_per_magnetic_atom": -1.3}, {"order": "spins opposed in all of the Mo1–Mo2 pairs at 4.77 Å, all of the Mo2–Mo2 pairs at 4.91 Å, none of the Mo1–Mo1 pairs at 4.98 Å, all at 5.10 Å and none of the Mo2–Mo2 pairs at 5.14 Å", "energy_meV_per_magnetic_atom": -1.0}, {"order": "the ground state's order (spins opposed in all of the Mo1–Mo2 pairs at 4.77 Å, all of the Mo2–Mo2 pairs at 4.91 Å, all of the Mo1–Mo1 pairs at 4.98 Å, all at 5.10 Å and all of the Mo2–Mo2 pairs at 5.14 Å)", "energy_meV_per_magnetic_atom": -0.7}, {"order": "parallel spins", "energy_meV_per_magnetic_atom": 0}]}, "structure": {"cell": {"a": 8.53, "b": 8.566, "c": 8.85, "alpha": 61.55, "beta": 61.86, "gamma": 60.67}, "sites": [["Mo", "2i", 0.1365, 0.1418, 0.0763], ["Mo", "2i", 0.361, 0.3588, 0.431], ["P", "2i", 0.0347, 0.7493, 0.2507], ["P", "2i", 0.2453, 0.539, 0.7455], ["P", "2i", 0.471, 0.0254, 0.2499], ["O", "2i", 0, 0.8094, 0.0685], ["O", "2i", 0.0812, 0.9071, 0.2379], ["O", "2i", 0.0971, 0.7311, 0.7657], ["O", "2i", 0.151, 0.2547, 0.5983], ["O", "2i", 0.1936, 0.5623, 0.2667], ["O", "2i", 0.1893, 0.3806, 0.9137], ["O", "2i", 0.248, 0.5297, 0.5759], ["O", "2i", 0.2848, 0.0965, 0.2054], ["O", "2i", 0.3669, 0.9913, 0.9249], ["O", "2i", 0.4368, 0.5284, 0.7296], ["O", "2i", 0.462, 0.1769, 0.3], ["O", "2i", 0.476, 0.84, 0.401]], "relaxed_in": "r²SCAN+U (U = 2.7 eV on Mo)", "starting_structure": "a calculated one from the Materials Project"}, "ground_state": {"method": "r²SCAN+U", "program": "dft", "energy_above_hull_meV_per_atom": 14}, "notes_on_the_results": {"notes": ["By their coarse meshes of k-points, the list's energies can be several meV off.", "Another structure of this formula, one from the Materials Project in space group P2_1/c, lies 14 meV per atom below the crystal.", "Spins are opposed in all of the Mo1–Mo2 pairs at 4.77 Å and in all of the Mo2–Mo2 pairs at 4.91 Å. The spins form alternating (110) layers, 2.7 to 3.4 Å apart.", "No state is clearly lower than this one, of those found from 35 collinear starts. The list's distances and energies, per Mo, are from rougher runs with fewer k-points, on the structure relaxed from parallel spins. With the full k-points, and relaxed only where that promised a gain, this state lies 0.7 meV per Mo below parallel spins. Relaxing this order promised next to no gain, so its structure is the one to which the parallel start relaxed. The order that is lowest in the list has no final run to set against this one, so the pattern of the opposed spins is in doubt. The list leaves out further states, from −0.8 up.", "The electrons with a U may settle in several states, and this is the lowest that a search found in this cell."]}}